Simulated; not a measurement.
{"property": "core-level binding energies and their shifts (XPS)", "surface": "α-cristobalite SiO₂(101) with 4.9 single silanols per nm²", "species": "What this step leaves on the surface.", "step": "Oxidant's insertion, on α-cristobalite SiO₂(101) with 4.9 single silanols per nm²: first TiCp(NMe₂)₃ binds at O–H and loses NMe₂ as HNMe₂; and in this step O₃ adds across a C–C bond of the grafted group's Cp", "equation": "O–Ti(C₅H₅)(NMe₂)₂* + O₃ → O–Ti(NMe₂)₂(C₅H₅O₃)*", "notation": "A star marks what is bound to the surface. The atoms before a grafted atom count the surface's hydrogens that its ligands have taken, and it may be bonded to more. Cp is cyclopentadienyl and NMe₂ is dimethylamido.", "molecules": ["TiCp(NMe₂)₃, (cyclopentadienyl)tris(dimethylamido)titanium", "O₃, ozone"], "structure_from": "r²SCAN+rVV10 in our DFT code relaxed it, after a search with a learned potential. In that functional the step's energy is -1.11 eV, where a negative one is downhill. That doesn't show that the step occurs, and the product may have lower forms.", "series": ["Core levels after a step on α-cristobalite SiO₂(101) with 4.9 single silanols per nm²: first M(C₅H₅)(NMe₂)₃ binds at O–H and loses NMe₂ as HNMe₂; and in this step O₃ adds across a C–C bond of the grafted group's Cp, changing the central atom M"], "slab": "The slab was cut from the bulk crystal, with two sheets of tetrahedra. Its lowest layers are held at the bulk's places, and their cut bonds are capped with H. Its top was annealed with the learned potential PET-MAD-S 1.6, and r²SCAN+rVV10 then chose among several forms. Here its cell has 67 O, 32 Si, 32 H, Ti, 9 C and 2 N in all, on 1.63 nm², which makes 0.61 of the added species per nm².", "definition": "A binding energy is the energy that takes one electron out of that atom's core shell, with the other electrons relaxed and the nuclei held, as in the main line of an X-ray photoelectron spectrum (XPS). It counts from the clean face's vacuum level, with the substrate's own lines held where they are on the clean face, as spectra are aligned in practice. A measured spectrum counts from the sample's Fermi level, and so lies several eV lower, so it's the distances between the lines here, the substrate's included, that compare with one. A shift is this line less the other, so that a positive one is a higher binding energy. Its initial-state part is the change in the depth of the shell's Kohn–Sham level without a hole, and its final-state part is the rest, which is negative where the hole is better screened. Satellites, multiplets and vibrations are left out.", "method": "Plane-wave PAW DFT in VASP 6.6.1, in r²SCAN, HSE06 and PBEsol, all on that one structure, with a cutoff of 450 eV, real-space projectors, Gaussian smearing of 0.05 eV, the Γ point, and the Coulomb kernel cut off across the vacuum. The PAW files are O, Si_GW, H, Ti_sv, C and N_GW. Each energy is the difference of two self-consistent total energies, with and without the hole (ΔSCF). The hole is spherical and has no spin, and the rest of the core is frozen. The runs have no spin. The electron leaves the slab. Our own classical correction turns the thin slab, with a hole in every cell, into a thick solid with one hole. It treats the hole as a charge in a layered dielectric (after Komsa and Pasquarello, Phys. Rev. Lett. 110, 095505, 2013), whose permittivity is the slab's own answer to a field in r²SCAN. With a hole the bands' fillings are held, with few or no empty bands, so VASP's warnings of too few bands and of their order are expected. The energy is minimised until a step gains under 3 meV, or for at most 16 steps (twice, if those still gain over 30), in PBEsol from the ground state's orbitals, and then in each other functional from the last one's. That aims at the state which grows out of the ground state, though where the hole pulls an empty level down, electrons can drift into it. Charges are Bader's, from critic2, and count the hole's own. They're only a rough guide to a shift, since a hole makes its atom's basin swell, and the border between two atoms of one element moves easily. So a species' gain of Bader electrons overstates what the hole draws from the slab, most of all where its atom is bonded to the surface. A bond here is a distance within about 0.4 Å of the sum of two covalent radii.", "scale": "The calculation gives only differences, so each functional is made to match one measured line of each element, which no shift depends on: Ti 2p3/2 at 453.8 eV from the Fermi level in titanium (as given by the X-Ray Data Booklet), with HSE06 made to match r²SCAN on TiCl4 gas instead; O 1s at 539.9 eV in H2O gas (as given by Ozaki et al., 2016); N 1s at 405.52 eV in NH3 gas (as given by Jana and Herbert, 2023); C 1s at 290.84 eV in CH4 gas (as given by Wang and Chong, 2025); Si 2p3/2 at 107.1 eV in SiH4 gas (our estimate from the 107.3 eV that Ozaki et al., 2016 give for Si 2p, which we take for the doublet's centre). ", "known_errors": "Our lab check was on OH, water and small molecules on oxides, half of them on TiO₂. r²SCAN missed 14 measured shifts between two lines of one element in one sample by 0.30 eV on average, or 11% of their mean size (HSE06 by 0.31 eV and PBEsol by 0.29 eV), and by 1.1 at most, and had the right sign in 14 of the 14 of 0.2 eV or more. It missed 4 distances between lines of unlike elements by 0.34 eV on average, or 0.16% (HSE06 by 0.26 eV and PBEsol by 0.53 eV), and by 0.5 at most. That met our own marks. It had no case like this one, with such a species on this sort of substrate, so these values' errors may be larger. A transition metal's own line in a compound is less sure: r²SCAN missed 6 measured shifts of Ti, Cr, Fe and Co between gases by 0.45 eV on average, or 18% (HSE06 by 0.30 eV). The scale of Ti is set in a metallic crystal, and carries over to other materials less well. On such scales r²SCAN's binding energies of gases were off from measurements by -0.1 to +0.1 eV for Sn, -1.2 to -0.3 eV for Ti, -1.1 to -0.3 eV for Cr, +0.3 to +0.4 eV for Fe and +0.2 to +0.9 eV for Co (at most 0.3%), and no other element was tested. A distance between such a line and another element's has that error too, and shifts between like compounds should be surer. On the molecules by which we chose the PAW files, r²SCAN's shifts differed on average from those of all-electron PySCF, whose whole core relaxes, by 0.09 eV for Ti (3%; 3 molecules; 0.10 eV in the final-state part alone), 0.03 eV for O (2%; 8 molecules; 0.05 eV in the final-state part alone), 0.04 eV for N (1%; 8 molecules; 0.02 eV in the final-state part alone), 0.05 eV for C (1%; 10 molecules; 0.03 eV in the final-state part alone) and 0.18 eV for Si (7%; 6 molecules; 0.11 eV in the final-state part alone). In tests on a few insulators and semiconductors, a line moved by 0.03 eV on average and 0.16 at most with the holes twice as far apart, at the same coverage (21 holes, in PBEsol); by 0.03 eV on average and 0.10 at most with a thicker slab (9 holes, in PBEsol); by 0.01 eV on average and 0.08 at most with a finer k-mesh (15 holes, in PBEsol); by 0.03 eV on average and 0.13 at most with a cutoff of 600 eV and exact projectors (9 holes, in r²SCAN). Between our thin slabs of one compound, the distance of the substrate's own lines from each other varies by up to about 0.4 eV (0.7 in SrTiO₃). No shift of a surface species from a free molecule was checked against measurements, and such a one also has the error of the face's vacuum level. The lines are for this coverage, and include the field of the species in the other cells. In three PBEsol tests outside metals, a quarter of the coverage moved a line by 0.14 to 0.37 eV, or 14 to 27% of the species' change to the vacuum level. A line also depends on its structure: bonds 0.02 Å shorter moved one molecule's Hf 4f by 0.22 eV.", "substrate": {"about": "Its own lines are of a hole on one atom near the clean slab's middle, which is only 4 Å under its outermost atoms, moved by their initial-state shifts to the mean of that element's atoms there.", "binding_energy_eV": {"Si 2p3/2": {"r²SCAN": 108.64, "HSE06": 108.69, "PBEsol": 108.4}, "O 1s": {"r²SCAN": 537.97, "HSE06": 537.95, "PBEsol": 537.94}}, "electronic_permittivity_in_the_slab's_middle_in_r²SCAN": 2.2, "change_of_the_vacuum_level_from_the_clean_face's_in_r²SCAN_eV": -0.58}, "lines": [{"line": "Ti 2p3/2", "atom": "Ti1", "which_is": "Ti in C9H17N2O3Ti, bonded to 2 N and C, and to O of the surface", "atoms_like_it_with_itself": 1, "bond_lengths_ang": {"N": [1.86, 1.91], "C": [2.16], "surface O": [1.84]}, "height_over_the_clean_face's_outermost_heavy_atom_ang": 1.5, "binding_energy_eV": {"r²SCAN": 461.96, "HSE06": 461.86, "PBEsol": 461.7}, "shifts": [{"from": "free TiCp(NMe2)3's Ti bonded to 3 N and 5 C", "eV": {"r²SCAN": 1.24, "HSE06": 1.21, "PBEsol": 1.21}, "initial-state_part_in_r²SCAN_eV": 1.5, "final-state_part_in_r²SCAN_eV": -0.26}], "in_r²SCAN": {"bader_charge_without_and_with_the_hole_e": [2.02, 1.74], "species'_gain_of_bader_electrons_with_the_hole": 0.25, "correction_for_the_hole's_images_already_included_eV": 2.23}}, {"line": "O 1s", "atom": "O2", "which_is": "O in C9H17N2O3Ti, bonded to C and O", "atoms_like_it_with_itself": 1, "bond_lengths_ang": {"C": [1.44], "O": [1.45]}, "height_over_the_clean_face's_outermost_heavy_atom_ang": 2.1, "doubt": "Its energy was slow to settle, probably as electrons drifted into a level that the hole pulls down. So every functional's value may include some or all of that transfer, and a measured line may be split, or lie higher. ", "binding_energy_eV": {"r²SCAN": 539.15, "HSE06": 539.35, "PBEsol": 539.18}, "shifts": [{"from": "the substrate's own line", "eV": {"r²SCAN": 1.18, "HSE06": 1.4, "PBEsol": 1.23}, "initial-state_part_in_r²SCAN_eV": 1.81, "final-state_part_in_r²SCAN_eV": -0.63}, {"from": "free O3's O bonded to O", "eV": {"r²SCAN": -2.6, "HSE06": -2.4, "PBEsol": -2.6}, "initial-state_part_in_r²SCAN_eV": -0.77, "final-state_part_in_r²SCAN_eV": -1.83}], "in_r²SCAN": {"bader_charge_without_and_with_the_hole_e": [-0.56, -0.31], "species'_gain_of_bader_electrons_with_the_hole": 0.09, "correction_for_the_hole's_images_already_included_eV": 2.26}}, {"line": "O 1s", "atom": "O3", "which_is": "O in C9H17N2O3Ti, bonded to O and C", "atoms_like_it_with_itself": 1, "bond_lengths_ang": {"O": [1.44], "C": [1.45]}, "hydrogen_bonds": ["accepted from O, 1.82 Å from the H"], "height_over_the_clean_face's_outermost_heavy_atom_ang": 2.0, "doubt": "Its energy was slow to settle, probably as electrons drifted into a level that the hole pulls down. So every functional's value may include some or all of that transfer, and a measured line may be split, or lie higher. ", "binding_energy_eV": {"r²SCAN": 539.56, "HSE06": 539.73, "PBEsol": 539.59}, "shifts": [{"from": "the substrate's own line", "eV": {"r²SCAN": 1.59, "HSE06": 1.78, "PBEsol": 1.65}, "initial-state_part_in_r²SCAN_eV": 2.27, "final-state_part_in_r²SCAN_eV": -0.68}, {"from": "free O3's O bonded to O", "eV": {"r²SCAN": -2.19, "HSE06": -2.02, "PBEsol": -2.18}, "initial-state_part_in_r²SCAN_eV": -0.32, "final-state_part_in_r²SCAN_eV": -1.87}], "in_r²SCAN": {"bader_charge_without_and_with_the_hole_e": [-0.57, -0.32], "species'_gain_of_bader_electrons_with_the_hole": 0.09, "correction_for_the_hole's_images_already_included_eV": 2.26}}, {"line": "N 1s", "atom": "N4", "which_is": "N in C9H17N2O3Ti, bonded to 2 C and Ti", "atoms_like_it_with_itself": 2, "bond_lengths_ang": {"C": [1.45, 1.46], "Ti": [1.86]}, "height_over_the_clean_face's_outermost_heavy_atom_ang": 1.7, "binding_energy_eV": {"r²SCAN": 403.75, "HSE06": 403.8, "PBEsol": 403.88}, "shifts": [{"from": "free TiCp(NMe2)3's N bonded to 2 C and Ti", "eV": {"r²SCAN": 0.98, "HSE06": 1.02, "PBEsol": 0.9}, "initial-state_part_in_r²SCAN_eV": 1.49, "final-state_part_in_r²SCAN_eV": -0.51}], "in_r²SCAN": {"bader_charge_without_and_with_the_hole_e": [-1.26, -1.18], "species'_gain_of_bader_electrons_with_the_hole": 0.13, "range_of_the_like_atoms'_initial-state_shifts_from_this_one_eV": [0.0, 0.08], "correction_for_the_hole's_images_already_included_eV": 2.22}}, {"line": "C 1s", "atom": "C5", "which_is": "C in C9H17N2O3Ti, bonded to 3 H and N", "atoms_like_it_with_itself": 4, "bond_lengths_ang": {"H": [1.09, 1.1, 1.1], "N": [1.45]}, "height_over_the_clean_face's_outermost_heavy_atom_ang": 2.0, "binding_energy_eV": {"r²SCAN": 291.27, "HSE06": 291.3, "PBEsol": 291.22}, "shifts": [{"from": "free TiCp(NMe2)3's C bonded to 3 H and N", "eV": {"r²SCAN": 0.58, "HSE06": 0.62, "PBEsol": 0.53}, "initial-state_part_in_r²SCAN_eV": 1.07, "final-state_part_in_r²SCAN_eV": -0.49}], "in_r²SCAN": {"bader_charge_without_and_with_the_hole_e": [0.42, -0.75], "species'_gain_of_bader_electrons_with_the_hole": 0.09, "range_of_the_like_atoms'_initial-state_shifts_from_this_one_eV": [-0.06, 0.24], "correction_for_the_hole's_images_already_included_eV": 2.24}}, {"line": "O 1s", "atom": "O6", "which_is": "O in C9H17N2O3Ti, bonded to 2 O", "atoms_like_it_with_itself": 1, "bond_lengths_ang": {"O": [1.44, 1.45]}, "height_over_the_clean_face's_outermost_heavy_atom_ang": 2.9, "doubt": "Its energy was slow to settle, probably as electrons drifted into a level that the hole pulls down. So every functional's value may include some or all of that transfer, and a measured line may be split, or lie higher. ", "binding_energy_eV": {"r²SCAN": 540.3, "HSE06": 540.58, "PBEsol": 540.29}, "shifts": [{"from": "the substrate's own line", "eV": {"r²SCAN": 2.32, "HSE06": 2.63, "PBEsol": 2.35}, "initial-state_part_in_r²SCAN_eV": 3.07, "final-state_part_in_r²SCAN_eV": -0.75}, {"from": "free O3's O bonded to 2 O", "eV": {"r²SCAN": -7.0, "HSE06": -6.94, "PBEsol": -6.96}, "initial-state_part_in_r²SCAN_eV": -4.52, "final-state_part_in_r²SCAN_eV": -2.48}], "in_r²SCAN": {"bader_charge_without_and_with_the_hole_e": [-0.06, 0.02], "species'_gain_of_bader_electrons_with_the_hole": 0.09, "correction_for_the_hole's_images_already_included_eV": 2.26}}, {"line": "C 1s", "atom": "C7", "which_is": "C in C9H17N2O3Ti, bonded to H, O and 2 C", "atoms_like_it_with_itself": 2, "bond_lengths_ang": {"H": [1.09], "O": [1.44], "C": [1.53, 1.56]}, "height_over_the_clean_face's_outermost_heavy_atom_ang": 1.7, "binding_energy_eV": {"r²SCAN": 291.96, "HSE06": 292.11, "PBEsol": 291.97}, "shifts": [{"from": "free TiCp(NMe2)3's C bonded to H, 2 C and Ti", "eV": {"r²SCAN": 2.23, "HSE06": 2.26, "PBEsol": 2.18}, "initial-state_part_in_r²SCAN_eV": 2.39, "final-state_part_in_r²SCAN_eV": -0.16}], "in_r²SCAN": {"bader_charge_without_and_with_the_hole_e": [0.41, -0.57], "species'_gain_of_bader_electrons_with_the_hole": 0.08, "range_of_the_like_atoms'_initial-state_shifts_from_this_one_eV": [0.0, 0.21], "correction_for_the_hole's_images_already_included_eV": 2.24}}, {"line": "C 1s", "atom": "C8", "which_is": "C in C9H17N2O3Ti, bonded to H, 2 C and Ti", "atoms_like_it_with_itself": 1, "bond_lengths_ang": {"H": [1.1], "C": [1.47, 1.53], "Ti": [2.16]}, "height_over_the_clean_face's_outermost_heavy_atom_ang": 2.6, "binding_energy_eV": {"r²SCAN": 289.44, "HSE06": 289.54, "PBEsol": 289.53}, "shifts": [{"from": "free TiCp(NMe2)3's C bonded to H, 2 C and Ti", "eV": {"r²SCAN": -0.29, "HSE06": -0.31, "PBEsol": -0.26}, "initial-state_part_in_r²SCAN_eV": 0.36, "final-state_part_in_r²SCAN_eV": -0.65}], "in_r²SCAN": {"bader_charge_without_and_with_the_hole_e": [-0.33, -1.18], "species'_gain_of_bader_electrons_with_the_hole": 0.11, "correction_for_the_hole's_images_already_included_eV": 2.27}}, {"line": "C 1s", "atom": "C9", "which_is": "C in C9H17N2O3Ti, bonded to H and 2 C", "atoms_like_it_with_itself": 1, "bond_lengths_ang": {"H": [1.08], "C": [1.34, 1.49]}, "height_over_the_clean_face's_outermost_heavy_atom_ang": 2.9, "binding_energy_eV": {"r²SCAN": 289.65, "HSE06": 289.76, "PBEsol": 289.7}, "shifts": [{"from": "free TiCp(NMe2)3's C bonded to H, 2 C and Ti", "eV": {"r²SCAN": -0.07, "HSE06": -0.09, "PBEsol": -0.09}, "initial-state_part_in_r²SCAN_eV": 0.48, "final-state_part_in_r²SCAN_eV": -0.55}], "in_r²SCAN": {"bader_charge_without_and_with_the_hole_e": [-0.09, -1.22], "species'_gain_of_bader_electrons_with_the_hole": 0.1, "correction_for_the_hole's_images_already_included_eV": 2.3}}, {"line": "C 1s", "atom": "C10", "which_is": "C in C9H17N2O3Ti, bonded to H and 2 C", "atoms_like_it_with_itself": 1, "bond_lengths_ang": {"H": [1.08], "C": [1.34, 1.47]}, "height_over_the_clean_face's_outermost_heavy_atom_ang": 3.4, "binding_energy_eV": {"r²SCAN": 290.4, "HSE06": 290.53, "PBEsol": 290.4}, "shifts": [{"from": "free TiCp(NMe2)3's C bonded to H, 2 C and Ti", "eV": {"r²SCAN": 0.67, "HSE06": 0.68, "PBEsol": 0.61}, "initial-state_part_in_r²SCAN_eV": 0.98, "final-state_part_in_r²SCAN_eV": -0.31}], "in_r²SCAN": {"bader_charge_without_and_with_the_hole_e": [-0.01, -1.19], "species'_gain_of_bader_electrons_with_the_hole": 0.09, "correction_for_the_hole's_images_already_included_eV": 2.31}}, {"line": "O 1s", "atom": "O11", "which_is": "surface O bonded to Si, and to Ti of the species", "atoms_like_it_with_itself": 1, "bond_lengths_ang": {"Si": [1.61], "species Ti": [1.84]}, "height_over_the_clean_face's_outermost_heavy_atom_ang": -0.3, "binding_energy_eV": {"r²SCAN": 536.74, "HSE06": 536.73, "PBEsol": 536.78}, "shifts": [{"from": "the substrate's own line", "eV": {"r²SCAN": -1.23, "HSE06": -1.23, "PBEsol": -1.16}, "initial-state_part_in_r²SCAN_eV": -0.31, "final-state_part_in_r²SCAN_eV": -0.92}], "in_r²SCAN": {"bader_charge_without_and_with_the_hole_e": [-1.43, -0.84], "correction_for_the_hole's_images_already_included_eV": 2.11}}], "agreement_of_the_functionals": {"shifts_whose_sign_they_agree_on": 13, "shifts_whose_sign_they_disagree_on": 0, "other_shifts_within_0.1_eV_of_zero_in_one_or_more": 1, "their_mean_span": "0.12 eV, or 7% of the shifts' mean size"}, "clean_face's_top_atoms'_binding_energies_in_r²SCAN_eV": ["O bonded to H and Si, 0.3 Å deep: 538.52", "O bonded to 2 Si, 1.3 Å deep: 538.13", "O bonded to 2 Si, 1.9 Å deep: 538.04", "O bonded to 2 Si, 2.9 Å deep: 537.98"], "structure": {"about": "In Å, with z along the outward normal. The atoms with lines are numbered, and the rest of the species and the slab's nearest atoms follow.", "cell_ang": [[12.857, 0.0, 0.0], [-2.052, 12.692, 0.0], [0.0, 0.0, 23.0]], "atoms": ["Ti1 0.00 0.00 0.00", "O2 3.69 -1.90 0.66", "O3 3.27 -4.10 0.56", "N4 -1.76 -0.54 0.27", "C5 -3.03 0.10 0.55", "O6 3.88 -3.12 1.43", "C7 2.32 -1.97 0.21", "C8 1.32 -1.28 1.14", "C9 1.00 -3.59 1.41", "C10 0.69 -2.38 1.88", "O11 0.50 -0.24 -1.75", "C 1.98 -3.49 0.30", "H 0.60 -4.54 1.75", "H 0.00 -2.20 2.70", "H 1.79 -0.51 1.76", "H 2.37 -1.59 -0.81", "H 1.67 -3.94 -0.65", "C -1.88 -1.95 -0.07", "H -0.91 -2.35 -0.41", "H -2.61 -2.10 -0.86", "H -2.17 -2.55 0.81", "H -3.73 -0.06 -0.28", "H -2.91 1.17 0.69", "H -3.49 -0.32 1.45", "C -0.19 2.55 1.56", "N 0.54 1.73 0.60", "C 1.97 2.02 0.58", "H -1.24 2.27 1.59", "H -0.13 3.61 1.29", "H 0.23 2.44 2.57", "H 2.41 1.89 1.58", "H 2.49 1.35 -0.11", "H 2.17 3.05 0.27", "Si 0.37 -0.84 -3.24", "H 4.11 -3.73 -1.00", "H 0.25 2.73 -0.89", "O 4.02 0.19 -1.39", "O -3.66 -1.28 -2.79", "H 4.52 -0.59 -1.13", "O -5.04 -2.90 -1.35", "O 1.21 -2.21 -3.33", "O 0.95 0.23 -4.30", "O -1.16 -1.23 -3.62", "O -0.10 3.48 -1.42", "O 0.07 -4.55 -2.78", "O 4.41 -3.31 -1.83", "Si -4.92 -2.29 -2.84", "O 2.57 -4.39 -3.54", "O 2.91 1.69 -3.20", "H -2.09 3.19 -1.57", "O -3.02 3.09 -1.81", "Si 1.10 -3.76 -3.75", "Si 4.25 0.85 -2.85", "Si -2.61 -0.55 -3.78", "Si 1.72 1.66 -4.30", "O -2.52 -4.64 -3.23", "H -5.87 -3.35 -1.14"]}, "run_times": ["the ground state of a slab in VASP, in PBEsol and then r²SCAN and then HSE06, with its answer to a field (143 atoms): 2,082 s on 16 vCPUs (Intel Xeon).", "a core hole of a slab in VASP, in PBEsol and then r²SCAN and then HSE06, 11 runs (143 atoms): 971 to 1,870 s each on 16 vCPUs (AMD EPYC, Intel Xeon)."]}